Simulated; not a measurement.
{"material": "amorphous C₈₀H₂₀ at 2.796 g/cm³", "nominal_atomic_percent": {"C": 80.0, "H": 20.0}, "how_its_cells_were_made": "Learned potentials (NEPs) cooled 6 melts of about 117 atoms (starting temperature 4000 K) at 8.8 to 140 K/ps, at the stated density. Of several coolings of each, the amorphous one of lowest energy was annealed by the learned potential PET-MAD. The amorphous ones were 6 from NEP89. VASP, in r²SCAN+rVV10 without spin, then relaxed each glass's atoms at 0 K. Springs hindered gas molecules from forming while it was hot. The density is an input. So fast a quench leaves far more dangling bonds than a real film has, and the composition may really crystallise or unmix.", "cell": "Number 5 of 6. One cell's values scatter about the glass's.", "atoms_in_the_cell": {"C": 95, "H": 24}, "structure": {"method": "A learned potential's quench, last relaxed in r²SCAN+rVV10 by our DFT code.", "cubic_cell_side_angstrom": 8.845, "positions_angstrom": {"C": [[3.26, 3.1, 8.04], [5.15, 6.65, 6.04], [4.28, 7.31, 8.62], [5.1, 3.82, 1.03], [6.33, 4.29, 1.68], [4.12, 7.33, 7.05], [0.26, 1.07, 4.79], [0.19, 3.35, 5.42], [7.66, 0.9, 4.35], [7.14, 8.73, 1.87], [2.65, 8.83, 5.76], [0.0, 5.77, 6.05], [4.11, 2.14, 7.68], [2.21, 4.69, 5.92], [8.4, 2.23, 0.82], [0.06, 6.87, 2.04], [3.38, 4.42, 3.9], [3.93, 6.54, 2.59], [0.6, 7.18, 5.71], [2.0, 7.77, 8.18], [0.07, 6.31, 8.48], [6.16, 7.83, 3.94], [2.6, 5.34, 7.22], [3.26, 5.29, 5.05], [2.0, 0.9, 1.8], [0.28, 3.02, 6.92], [4.64, 5.29, 5.64], [4.75, 8.75, 0.05], [4.33, 4.89, 0.31], [0.24, 1.27, 8.77], [5.15, 7.32, 4.66], [2.85, 7.1, 0.38], [8.68, 1.64, 7.31], [0.53, 5.18, 3.75], [8.65, 1.76, 2.27], [0.7, 0.44, 2.43], [2.49, 2.59, 0.31], [6.31, 0.03, 6.9], [8.8, 8.11, 6.66], [7.44, 8.26, 4.65], [6.19, 5.48, 2.56], [0.03, 3.6, 0.37], [1.86, 0.82, 6.66], [5.08, 6.25, 0.46], [3.58, 2.99, 4.34], [0.42, 7.71, 8.11], [2.66, 6.87, 7.04], [3.89, 7.32, 3.92], [3.43, 4.57, 8.0], [2.34, 0.42, 8.06], [1.76, 1.28, 0.3], [2.81, 3.08, 1.51], [5.58, 1.72, 5.33], [8.4, 4.02, 7.81], [5.37, 4.18, 5.52], [7.14, 8.75, 0.36], [2.79, 6.64, 4.64], [0.45, 4.22, 2.73], [6.12, 8.78, 8.32], [3.81, 0.7, 7.91], [7.53, 3.31, 5.0], [5.29, 0.5, 6.07], [5.33, 6.6, 1.96], [6.79, 4.24, 5.94], [6.88, 1.96, 4.99], [3.55, 8.78, 3.56], [7.33, 8.06, 6.21], [3.77, 4.2, 1.59], [7.36, 5.65, 5.69], [0.17, 4.61, 1.42], [0.01, 5.4, 7.51], [0.09, 5.94, 1.03], [6.93, 3.92, 7.42], [0.67, 2.76, 2.99], [4.69, 0.23, 1.55], [2.91, 7.4, 1.81], [0.42, 0.69, 6.34], [2.46, 0.48, 4.35], [2.46, 2.03, 4.07], [8.61, 8.68, 0.22], [0.77, 4.76, 5.24], [0.96, 0.08, 3.93], [0.89, 2.4, 4.47], [0.21, 6.5, 3.38], [2.13, 7.35, 5.76], [4.74, 2.9, 5.07], [5.88, 8.03, 2.38], [4.02, 8.81, 6.57], [6.62, 6.68, 6.46], [0.13, 7.63, 4.34], [8.69, 8.28, 1.72], [3.62, 5.04, 2.75], [2.11, 2.26, 2.55], [7.38, 1.18, 2.8], [3.27, 8.83, 2.1]], "H": [[4.99, 1.25, 1.75], [7.01, 4.53, 0.88], [2.56, 6.06, 0.34], [7.47, 3.77, 4.01], [1.31, 3.12, 7.2], [2.18, 1.83, 6.47], [6.55, 2.93, 7.66], [6.5, 1.82, 2.74], [7.32, 2.18, 0.65], [5.15, 2.84, 0.59], [1.96, 7.2, 2.26], [7.59, 1.57, 7.28], [5.02, 2.38, 7.18], [4.41, 0.56, 3.79], [2.46, 3.64, 6.0], [6.73, 6.5, 7.52], [7.24, 5.84, 4.64], [6.06, 6.12, 0.03], [2.06, 6.46, 3.88], [7.17, 5.86, 2.76], [1.09, 3.48, 0.14], [6.31, 4.61, 7.95], [5.77, 5.16, 3.51], [6.79, 3.49, 2.24]]}}, "density": {"method": "It's an input.", "g_per_cm3": 2.8}, "pressure": {"method": "The static pressure at that density, in r²SCAN+rVV10 by our DFT code.", "known_error": "It was within 1.5 GPa of VASP's in 19 films. It depends on the quench, and isn't a prediction of a deposited film's stress.", "caution": "Some of these results are doubtful; see the notes after them.", "gpa": 12.5, "notes_on_the_results": {"caution": ["At this density the quenched network is strongly compressed, so the values below aren't those of a film that is free of stress."]}}, "thermal_conductivity": {"method": "Calculated by the harmonic theory of Allen and Feldman, in r²SCAN+rVV10 without spin, by our plane-wave PAW DFT code. That relaxed the cell's atoms again at its volume, to 0.003 eV/Å, and found its force constants by perturbation theory, at 500 eV and the k-point (¼, ¼, ¼). They were interpolated to 4×4×4 wavevectors, with the long-ranged forces of the Born charges. A mode's diffusivity sums its couplings to the others by the heat flux, and we gave that sum's delta function a Gaussian's standard deviation of 2.9 meV, which is four spacings of the lower half of the modes. The modes have Bose–Einstein statistics, and the structure is frozen at every temperature. Anharmonicity, the long free paths of sound waves, any electrons' heat and a film's interfaces are left out.", "known_error": "It failed its check, and can read far too low. For 17 films of silicon nitride, silicon and carbon at room temperature, it gave a median 0.7 of the measured value, and 0.4 to 1.0 for eight in ten. It told them apart no better than one constant does. Hydrogenated silicon came out at a third of the measured value, and a bulk diamond-like carbon at under a tenth. Three carbon films read 0.8 to 1.5 at room temperature, and 0.4 to 0.9 at 100 K.", "cautions": ["Some of these results are doubtful; see the notes after them."], "at_300_k_w_per_m_k": 2.05, "along_x_y_and_z_at_300_k_w_per_m_k": [1.62, 2.22, 2.31], "by_temperature_w_per_m_k": {"100 K": 0.423, "150 K": 0.823, "200 K": 1.26, "250 K": 1.68, "300 K": 2.05, "400 K": 2.64, "500 K": 3.04, "600 K": 3.32}, "notes_on_the_results": {"cautions": ["In this cell, halving or doubling the Gaussian changes the value at 300 K by 14%.", "In this cell, halving or doubling the Gaussian changes the value at 100 K by 46%."]}}, "dielectric_response": {"method": "Perturbation theory in r²SCAN+rVV10 by our DFT code, on a shifted 2×2×2 mesh, with the ions' part from the harmonic modes at Γ. One soft mode can dominate that part in a cell.", "known_error": "These weren't checked against measurements, and defect levels in a quenched cell's gap can inflate them. In 16 cells the electronic constant was a median 7% above that of a method in VASP, and the static one 11%.", "electronic_dielectric_constant": 6.45, "static_dielectric_constant": 6.61, "mean_born_charges_e": {"C": -0.01, "H": 0.02}}, "run_times": ["r²SCAN+rVV10 relaxation, perturbation theory with a field and Allen–Feldman sums in our DFT code (119 atoms): 473 s on 16 vCPUs (AMD EPYC)."]}